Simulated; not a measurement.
{"material": "amorphous Ta₀.₆Al₀.₄O₂.₁ on Si", "family": "amorphous insulators on silicon, germanium and other cubic channels", "design": {"channel": "Si", "host": "Ta", "guest": "Al", "share": 0.4, "nitrogen": 0}, "what": "one periodic stack of amorphous Ta₀.₆Al₀.₄O₂.₁ and Si(001), with two interfaces", "formula": "Al15Ta23O96Si88", "method": "A stack is periodic, with two abrupt interfaces on Si(001), and has no native oxide, interlayer, hydrogen or fixed charge. The insulator has just enough extra anions to take the electrons of the faces' cut bonds. The insulator was melted and quenched between the faces by the learned potential PET-MAD, with every mass set to 25 u, under restraints that keep the channel whole, its back bonds free of anions, the anions apart and the film unpolarised. Then r²SCAN relaxed it for up to about eight steps at one k-point, with the channel's inner planes held, and lined up the two sides by the potentials at their atoms. The insulator's edges are medians over 6 cells of the glass alone, which PET-MAD quenched and r²SCAN relaxed. They are from PBE0 with 1/ε∞ of exact exchange, in one snapshot of PET-MAD's zero-point and 300 K vibrations. The channel's edges are HSE06's at r²SCAN's lattice, with the valence edge raised as spin–orbit coupling raises r²SCAN's. The code is our DFT code, but for the channel's lattice and spin–orbit shift and the glass's ε∞, which are VASP's.", "check_against_measurements": {"summary": "This method failed its check, against internal photoemission from one group on 12 channels and photoemission from seven groups on silicon. Between channels, a change in the insulator's conduction edge over the channel's valence edge was 0.68 eV off (root mean square), where 0.5 was allowed and predicting no change gives 0.70. A change of insulator was 0.69 eV off for electrons, against 0.64, and 0.87 for holes, against 0.92. Without silica, both were about twice as far off as predicting no change. Against internal photoemission, the conduction edges of insulators other than silica lay 0.5 eV too low on silicon, on average, and 0.5 eV too high on germanium. Barriers for holes were 0.7 eV too high on average, and Al₂O₃'s and HfO₂'s on silicon 0.9 to 2.3 eV too high. Nine of the alloy channels weren't compared, SiGe among them. The channel's gap, which the barrier for electrons subtracts, is unchecked, as are the density, the permittivity and the bonds.", "properties": {}}, "caveats": ["The potential feels no long-range field, and it sets where the ions near the interface end up, and so the interface's dipole. Melting eight pairs again in r²SCAN moved their mean barriers by up to 0.7 eV, and the standard errors leave that out.", "A stack has a gap if r²SCAN gives it over 0.3 eV at its one k-point. The others are averaged in, and the mean is unsound if they are the majority.", "By our own rule, a cell is partly crystallised if its cations' strongest Bragg peak is over half a perfect crystal's. Glassy ones have 0.15 to 0.4 of it, and some lie between.", "The hybrid's gaps of these glasses can miss those of real films by about 2 eV either way. Silica's is 9.9 eV against a measured 8.9 (Afanas'ev and Stesmans, 2000)."], "against_photoemission": "This very pair wasn't compared. In the check's Ta₂O₅ on Si, the barrier for holes is 0.53 eV above one group's measured value. This design may miss by another amount.", "this_stack": {"electron_barrier_ev": 0.733, "hole_barrier_ev": 4.517, "r2scan_gap_at_one_k_point_ev": 0.633}, "mean_of_all_stacks": {"electron_barrier_ev": 0.922, "hole_barrier_ev": 4.327, "percent_with_a_gap": 100.0}, "partly_crystallised": false, "strongest_bragg_peak_of_the_cations": 0.286, "mean_atom_of_the_channel_faces": {"bonds_to_insulator_anions": 2.062, "bonds_to_insulator_cations": 0.0, "bonds_along_the_face": 0.0, "share_with_under_four_bonds": 0.0}, "largest_force_left_ev_angstrom": 0.128, "quench_ps": 13.8, "structure_from_learned_potential": {"lattice_angstrom": [[10.88, 0.0, 0.0], [0.0, 10.88, 0.0], [0.0, 0.0, 32.292]], "sites_fractional": [["Si", 0.0166, 0.0279, 0.4222], ["Si", 0.2274, 0.2273, 0.4232], ["Si", 0.0043, 0.5074, 0.4251], ["Si", 0.2203, 0.726, 0.4248], ["Si", 0.5008, 0.0016, 0.4183], ["Si", 0.7826, 0.2982, 0.4263], ["Si", 0.5292, 0.5267, 0.4197], ["Si", 0.7217, 0.7374, 0.4147], ["Si", 0.1256, 0.3782, 0.3824], ["Si", 0.3722, 0.1282, 0.3792], ["Si", 0.1248, 0.8788, 0.3821], ["Si", 0.3733, 0.6288, 0.3822], ["Si", 0.6323, 0.3789, 0.3798], ["Si", 0.8712, 0.1369, 0.3826], ["Si", 0.6174, 0.878, 0.3741], ["Si", 0.8791, 0.6281, 0.3804], ["Si", 0.0014, 0.2526, 0.3385], ["Si", 0.2498, 0.9998, 0.3377], ["Si", 0.0014, 0.7545, 0.3381], ["Si", 0.2522, 0.4994, 0.339], ["Si", 0.5017, 0.2533, 0.3384], ["Si", 0.7536, 0.0056, 0.3379], ["Si", 0.4941, 0.7474, 0.3359], ["Si", 0.7536, 0.5039, 0.337], ["Si", 0.125, 0.125, 0.2948], ["Si", 0.375, 0.375, 0.2948], ["Si", 0.125, 0.625, 0.2948], ["Si", 0.375, 0.875, 0.2948], ["Si", 0.625, 0.125, 0.2948], ["Si", 0.875, 0.375, 0.2948], ["Si", 0.625, 0.625, 0.2948], ["Si", 0.875, 0.875, 0.2948], ["Si", 0.0, 0.0, 0.2527], ["Si", 0.25, 0.25, 0.2527], ["Si", 0.0, 0.5, 0.2527], ["Si", 0.25, 0.75, 0.2527], ["Si", 0.5, 0.0, 0.2527], ["Si", 0.75, 0.25, 0.2527], ["Si", 0.5, 0.5, 0.2527], ["Si", 0.75, 0.75, 0.2527], ["Si", 0.125, 0.375, 0.2106], ["Si", 0.375, 0.125, 0.2106], ["Si", 0.125, 0.875, 0.2106], ["Si", 0.375, 0.625, 0.2106], ["Si", 0.625, 0.375, 0.2106], ["Si", 0.875, 0.125, 0.2106], ["Si", 0.625, 0.875, 0.2106], ["Si", 0.875, 0.625, 0.2106], ["Si", 0.0, 0.25, 0.1685], ["Si", 0.25, 0.0, 0.1685], ["Si", 0.0, 0.75, 0.1685], ["Si", 0.25, 0.5, 0.1685], ["Si", 0.5, 0.25, 0.1685], ["Si", 0.75, 0.0, 0.1685], ["Si", 0.5, 0.75, 0.1685], ["Si", 0.75, 0.5, 0.1685], ["Si", 0.125, 0.125, 0.1263], ["Si", 0.375, 0.375, 0.1263], ["Si", 0.125, 0.625, 0.1263], ["Si", 0.375, 0.875, 0.1263], ["Si", 0.625, 0.125, 0.1263], ["Si", 0.875, 0.375, 0.1263], ["Si", 0.625, 0.625, 0.1263], ["Si", 0.875, 0.875, 0.1263], ["Si", 0.9972, 0.9994, 0.0831], ["Si", 0.2498, 0.2527, 0.0842], ["Si", 0.9998, 0.5009, 0.0839], ["Si", 0.2478, 0.7548, 0.083], ["Si", 0.4948, 0.9999, 0.0844], ["Si", 0.7531, 0.2477, 0.0854], ["Si", 0.4966, 0.5006, 0.0848], ["Si", 0.7548, 0.747, 0.0838], ["Si", 0.1279, 0.3809, 0.0419], ["Si", 0.3713, 0.1269, 0.0417], ["Si", 0.118, 0.8746, 0.0391], ["Si", 0.3736, 0.6274, 0.0421], ["Si", 0.6227, 0.3691, 0.0463], ["Si", 0.8734, 0.1269, 0.0405], ["Si", 0.6208, 0.8701, 0.0449], ["Si", 0.8789, 0.6221, 0.0396], ["Si", 0.0138, 0.2463, 0.0003], ["Si", 0.2154, 0.0334, 0.0019], ["Si", 0.0244, 0.7217, 0.9946], ["Si", 0.2388, 0.5194, 0.999], ["Si", 0.5244, 0.2275, 0.0025], ["Si", 0.7233, 0.0112, 0.0044], ["Si", 0.5275, 0.7216, 0.0017], ["Si", 0.729, 0.5046, 0.0043], ["O", 0.2653, 0.4845, 0.718], ["O", 0.9566, 0.9785, 0.4659], ["O", 0.9577, 0.5321, 0.907], ["O", 0.1665, 0.2725, 0.894], ["Al", 0.7855, 0.2362, 0.8334], ["Al", 0.8774, 0.41, 0.9267], ["Ta", 0.0106, 0.2027, 0.8958], ["O", 0.7517, 0.6724, 0.9102], ["O", 0.7713, 0.5306, 0.6935], ["Ta", 0.1886, 0.2498, 0.6278], ["Ta", 0.9911, 0.9898, 0.6541], ["O", 0.5881, 0.8728, 0.613], ["Ta", 0.956, 0.2254, 0.7407], ["Ta", 0.6037, 0.7672, 0.5689], ["Al", 0.2484, 0.3692, 0.8601], ["O", 0.6843, 0.8387, 0.7937], ["O", 0.4053, 0.1213, 0.7344], ["Ta", 0.8322, 0.9019, 0.4986], ["O", 0.012, 0.1214, 0.8473], ["O", 0.8541, 0.2894, 0.6956], ["Ta", 0.9095, 0.4282, 0.6658], ["O", 0.0837, 0.8544, 0.623], ["O", 0.8194, 0.4156, 0.6182], ["Al", 0.6274, 0.4818, 0.7141], ["Ta", 0.4959, 0.4796, 0.5238], ["O", 0.2919, 0.0424, 0.5141], ["O", 0.1152, 0.1404, 0.9896], ["O", 0.594, 0.081, 0.4452], ["O", 0.1774, 0.9603, 0.8599], ["O", 0.302, 0.7987, 0.813], ["O", 0.7287, 0.2722, 0.472], ["O", 0.2689, 0.8232, 0.5593], ["O", 0.1381, 0.2415, 0.7381], ["Al", 0.7402, 0.4998, 0.581], ["O", 0.0446, 0.8591, 0.7871], ["O", 0.7575, 0.8173, 0.4568], ["O", 0.2838, 0.2646, 0.4695], ["O", 0.4311, 0.4616, 0.8049], ["O", 0.9766, 0.7578, 0.9482], ["O", 0.6415, 0.0946, 0.9069], ["Ta", 0.9921, 0.6173, 0.5247], ["Al", 0.428, 0.406, 0.931], ["O", 0.2895, 0.6708, 0.6404], ["O", 0.403, 0.3481, 0.8788], ["Ta", 0.1501, 0.4386, 0.7613], ["Al", 0.2475, 0.9285, 0.9098], ["O", 0.5039, 0.7539, 0.9526], ["Ta", 0.7831, 0.9878, 0.9062], ["O", 0.6234, 0.1179, 0.9937], ["O", 0.0724, 0.7158, 0.8547], ["O", 0.3598, 0.3912, 0.5391], ["O", 0.664, 0.6304, 0.5982], ["O", 0.4148, 0.9204, 0.4502], ["Al", 0.0069, 0.7044, 0.8013], ["O", 0.5073, 0.1911, 0.5187], ["O", 0.9384, 0.0805, 0.7003], ["O", 0.7283, 0.794, 0.6816], ["O", 0.5039, 0.535, 0.6824], ["O", 0.6337, 0.4201, 0.5502], ["Ta", 0.3319, 0.9601, 0.8246], ["Ta", 0.3397, 0.2133, 0.522], ["Al", 0.6438, 0.1497, 0.4901], ["O", 0.9676, 0.843, 0.6994], ["O", 0.6643, 0.0936, 0.7606], ["O", 0.1309, 0.6182, 0.9874], ["O", 0.4978, 0.8641, 0.5291], ["O", 0.6175, 0.0536, 0.6755], ["O", 0.8546, 0.556, 0.5476], ["O", 0.6264, 0.8682, 0.8871], ["O", 0.4311, 0.7047, 0.8703], ["O", 0.0135, 0.52, 0.4792], ["O", 0.7642, 0.4389, 0.9613], ["Al", 0.2439, 0.1194, 0.7215], ["O", 0.1136, 0.5925, 0.7828], ["O", 0.6294, 0.6045, 0.8424], ["Ta", 0.7227, 0.6738, 0.7971], ["O", 0.4859, 0.2881, 0.9597], ["O", 0.8739, 0.867, 0.8782], ["O", 0.3128, 0.3999, 0.6324], ["O", 0.6505, 0.3248, 0.8354], ["O", 0.6276, 0.6339, 0.4338], ["Al", 0.0745, 0.0069, 0.8148], ["O", 0.4896, 0.473, 0.4658], ["Ta", 0.5767, 0.6962, 0.9024], ["O", 0.1169, 0.6216, 0.4249], ["Ta", 0.5331, 0.444, 0.8466], ["O", 0.9715, 0.6034, 0.666], ["O", 0.7609, 0.0731, 0.8398], ["O", 0.2384, 0.526, 0.8723], ["O", 0.8746, 0.6862, 0.7572], ["O", 0.6277, 0.6119, 0.9956], ["O", 0.7457, 0.0417, 0.5127], ["Al", 0.031, 0.9427, 0.7383], ["O", 0.4822, 0.6364, 0.5441], ["O", 0.8687, 0.3033, 0.8812], ["O", 0.1238, 0.1251, 0.4364], ["O", 0.7625, 0.9369, 0.9621], ["O", 0.1087, 0.6143, 0.5698], ["O", 0.1577, 0.9878, 0.7081], ["Ta", 0.8592, 0.6983, 0.6985], ["O", 0.2514, 0.7599, 0.4745], ["Ta", 0.9206, 0.6971, 0.8948], ["Ta", 0.3421, 0.5238, 0.6683], ["O", 0.2303, 0.0496, 0.7903], ["O", 0.9756, 0.3031, 0.9539], ["O", 0.5109, 0.0063, 0.8242], ["O", 0.067, 0.1196, 0.6252], ["O", 0.9277, 0.0748, 0.9243], ["O", 0.9958, 0.4167, 0.7368], ["O", 0.6433, 0.5737, 0.7591], ["O", 0.3075, 0.469, 0.9586], ["O", 0.3819, 0.9838, 0.8854], ["O", 0.8382, 0.9658, 0.6319], ["Ta", 0.1864, 0.7428, 0.5992], ["O", 0.2724, 0.1811, 0.67], ["O", 0.1861, 0.3564, 0.8104], ["O", 0.5353, 0.5143, 0.9091], ["O", 0.9691, 0.7816, 0.5147], ["O", 0.5944, 0.3232, 0.716], ["O", 0.749, 0.811, 0.5439], ["Ta", 0.2515, 0.6896, 0.8633], ["O", 0.8665, 0.2684, 0.7878], ["O", 0.9895, 0.068, 0.7714], ["O", 0.2577, 0.9874, 0.9575], ["O", 0.0671, 0.3654, 0.6468], ["O", 0.2356, 0.7695, 0.913], ["O", 0.8692, 0.6549, 0.8313], ["Al", 0.6666, 0.9969, 0.8032], ["Ta", 0.349, 0.8832, 0.503], ["Al", 0.5385, 0.0041, 0.8806], ["O", 0.2519, 0.2125, 0.5743], ["Ta", 0.5664, 0.1538, 0.7188], ["Al", 0.689, 0.9267, 0.6513], ["O", 0.8913, 0.3975, 0.4313]]}, "structure_after_r2scan": {"lattice_angstrom": [[10.88, 0.0, 0.0], [0.0, 10.88, 0.0], [0.0, 0.0, 32.292]], "sites_fractional": [["Si", 0.0192, 0.0249, 0.4201], ["Si", 0.2305, 0.2226, 0.422], ["Si", 0.0046, 0.5034, 0.4234], ["Si", 0.2204, 0.7229, 0.4228], ["Si", 0.5024, 0.9954, 0.4167], ["Si", 0.7837, 0.2945, 0.4245], ["Si", 0.5302, 0.5257, 0.4183], ["Si", 0.7231, 0.7346, 0.4124], ["Si", 0.1286, 0.3746, 0.3823], ["Si", 0.3754, 0.1259, 0.3789], ["Si", 0.1265, 0.8768, 0.3812], ["Si", 0.3739, 0.6267, 0.3817], ["Si", 0.6325, 0.3774, 0.3795], ["Si", 0.8722, 0.1341, 0.3822], ["Si", 0.6192, 0.8753, 0.3727], ["Si", 0.8793, 0.6261, 0.3796], ["Si", 0.002, 0.2513, 0.3381], ["Si", 0.2504, 0.9995, 0.3372], ["Si", 0.0013, 0.7533, 0.3375], ["Si", 0.2518, 0.4982, 0.3384], ["Si", 0.5025, 0.2528, 0.3378], ["Si", 0.754, 0.0054, 0.3372], ["Si", 0.4937, 0.7456, 0.3353], ["Si", 0.7527, 0.5033, 0.3365], ["Si", 0.125, 0.125, 0.2948], ["Si", 0.375, 0.375, 0.2948], ["Si", 0.125, 0.625, 0.2948], ["Si", 0.375, 0.875, 0.2948], ["Si", 0.625, 0.125, 0.2948], ["Si", 0.875, 0.375, 0.2948], ["Si", 0.625, 0.625, 0.2948], ["Si", 0.875, 0.875, 0.2948], ["Si", 0.0, 0.0, 0.2527], ["Si", 0.25, 0.25, 0.2527], ["Si", 0.0, 0.5, 0.2527], ["Si", 0.25, 0.75, 0.2527], ["Si", 0.5, 0.0, 0.2527], ["Si", 0.75, 0.25, 0.2527], ["Si", 0.5, 0.5, 0.2527], ["Si", 0.75, 0.75, 0.2527], ["Si", 0.125, 0.375, 0.2106], ["Si", 0.375, 0.125, 0.2106], ["Si", 0.125, 0.875, 0.2106], ["Si", 0.375, 0.625, 0.2106], ["Si", 0.625, 0.375, 0.2106], ["Si", 0.875, 0.125, 0.2106], ["Si", 0.625, 0.875, 0.2106], ["Si", 0.875, 0.625, 0.2106], ["Si", 0.0, 0.25, 0.1685], ["Si", 0.25, 0.0, 0.1685], ["Si", 0.0, 0.75, 0.1685], ["Si", 0.25, 0.5, 0.1685], ["Si", 0.5, 0.25, 0.1685], ["Si", 0.75, 0.0, 0.1685], ["Si", 0.5, 0.75, 0.1685], ["Si", 0.75, 0.5, 0.1685], ["Si", 0.125, 0.125, 0.1263], ["Si", 0.375, 0.375, 0.1263], ["Si", 0.125, 0.625, 0.1263], ["Si", 0.375, 0.875, 0.1263], ["Si", 0.625, 0.125, 0.1263], ["Si", 0.875, 0.375, 0.1263], ["Si", 0.625, 0.625, 0.1263], ["Si", 0.875, 0.875, 0.1263], ["Si", 0.9984, 0.9983, 0.0829], ["Si", 0.2506, 0.2512, 0.0839], ["Si", 0.0006, 0.4999, 0.0836], ["Si", 0.2488, 0.7535, 0.0829], ["Si", 0.4959, 0.9986, 0.0842], ["Si", 0.7528, 0.2479, 0.0852], ["Si", 0.4982, 0.4996, 0.0847], ["Si", 0.7553, 0.7456, 0.0837], ["Si", 0.1285, 0.3789, 0.0412], ["Si", 0.3722, 0.1248, 0.0412], ["Si", 0.1192, 0.8731, 0.0385], ["Si", 0.3747, 0.6253, 0.0418], ["Si", 0.6226, 0.3683, 0.0454], ["Si", 0.8744, 0.1263, 0.0405], ["Si", 0.6223, 0.8682, 0.0444], ["Si", 0.8781, 0.6203, 0.0388], ["Si", 0.0164, 0.2413, 0.0001], ["Si", 0.2176, 0.031, 0.0012], ["Si", 0.0264, 0.7178, 0.9952], ["Si", 0.2401, 0.517, 0.9987], ["Si", 0.5255, 0.2245, 0.0021], ["Si", 0.7248, 0.0114, 0.0049], ["Si", 0.5292, 0.7187, 0.0019], ["Si", 0.7286, 0.5032, 0.0031], ["O", 0.2671, 0.4765, 0.717], ["O", 0.9602, 0.9737, 0.4639], ["O", 0.9584, 0.524, 0.9057], ["O", 0.1701, 0.2695, 0.8936], ["Al", 0.7889, 0.2305, 0.8329], ["Al", 0.8784, 0.4029, 0.9266], ["Ta", 0.0148, 0.1988, 0.895], ["O", 0.7546, 0.6672, 0.9095], ["O", 0.7772, 0.518, 0.6933], ["Ta", 0.1966, 0.2374, 0.6276], ["Ta", 0.0002, 0.9773, 0.6541], ["O", 0.5946, 0.866, 0.6111], ["Ta", 0.9596, 0.214, 0.7399], ["Ta", 0.6069, 0.759, 0.567], ["Al", 0.2523, 0.3652, 0.8599], ["O", 0.6886, 0.8294, 0.7934], ["O", 0.4119, 0.1062, 0.7326], ["Ta", 0.8383, 0.8953, 0.4967], ["O", 0.0248, 0.1185, 0.8459], ["O", 0.8618, 0.2776, 0.6932], ["Ta", 0.9157, 0.4181, 0.664], ["O", 0.0931, 0.8437, 0.6231], ["O", 0.8236, 0.4092, 0.6169], ["Al", 0.634, 0.4698, 0.7145], ["Ta", 0.4993, 0.4712, 0.5226], ["O", 0.2968, 0.0334, 0.5128], ["O", 0.1177, 0.1373, 0.987], ["O", 0.5968, 0.0688, 0.4451], ["O", 0.1835, 0.9499, 0.8578], ["O", 0.309, 0.7906, 0.8117], ["O", 0.7302, 0.2647, 0.4701], ["O", 0.2795, 0.8141, 0.5586], ["O", 0.1416, 0.2297, 0.7374], ["Al", 0.7458, 0.4926, 0.5787], ["O", 0.047, 0.8497, 0.7867], ["O", 0.7635, 0.8136, 0.4545], ["O", 0.2884, 0.2559, 0.4688], ["O", 0.4372, 0.4583, 0.8044], ["O", 0.9791, 0.7523, 0.9476], ["O", 0.647, 0.0886, 0.9049], ["Ta", 0.9993, 0.6106, 0.5234], ["Al", 0.4283, 0.4017, 0.9312], ["O", 0.3001, 0.6573, 0.639], ["O", 0.4059, 0.3431, 0.8783], ["Ta", 0.1543, 0.43, 0.7605], ["Al", 0.2515, 0.9243, 0.9094], ["O", 0.5024, 0.7558, 0.9525], ["Ta", 0.7869, 0.9804, 0.9062], ["O", 0.6244, 0.115, 0.9915], ["O", 0.076, 0.7085, 0.8543], ["O", 0.3642, 0.381, 0.538], ["O", 0.6705, 0.6231, 0.5964], ["O", 0.4136, 0.9124, 0.4476], ["Al", 0.0094, 0.6953, 0.8015], ["O", 0.5125, 0.1821, 0.5175], ["O", 0.9406, 0.068, 0.7002], ["O", 0.7321, 0.7824, 0.6805], ["O", 0.5121, 0.5224, 0.6824], ["O", 0.6394, 0.413, 0.5481], ["Ta", 0.3377, 0.9524, 0.823], ["Ta", 0.3455, 0.204, 0.521], ["Al", 0.65, 0.1402, 0.4888], ["O", 0.9708, 0.8303, 0.6993], ["O", 0.6682, 0.0796, 0.7594], ["O", 0.1331, 0.6159, 0.9856], ["O", 0.504, 0.8536, 0.5258], ["O", 0.6253, 0.0423, 0.6741], ["O", 0.863, 0.547, 0.5465], ["O", 0.6291, 0.8618, 0.887], ["O", 0.436, 0.7016, 0.8704], ["O", 0.0203, 0.5151, 0.4775], ["O", 0.764, 0.4349, 0.9601], ["Al", 0.2476, 0.1047, 0.7227], ["O", 0.1137, 0.5832, 0.7814], ["O", 0.6313, 0.5981, 0.8427], ["Ta", 0.7261, 0.6644, 0.7977], ["O", 0.487, 0.2825, 0.9585], ["O", 0.8754, 0.8588, 0.877], ["O", 0.3212, 0.3854, 0.6333], ["O", 0.6543, 0.32, 0.834], ["O", 0.6285, 0.6331, 0.4323], ["Al", 0.0794, 0.9991, 0.8141], ["O", 0.4921, 0.471, 0.4647], ["Ta", 0.5795, 0.69, 0.9047], ["O", 0.115, 0.6209, 0.4222], ["Ta", 0.5365, 0.4379, 0.8467], ["O", 0.9759, 0.5928, 0.6657], ["O", 0.7674, 0.0672, 0.8384], ["O", 0.243, 0.5222, 0.8708], ["O", 0.8777, 0.6765, 0.7568], ["O", 0.628, 0.6096, 0.9905], ["O", 0.752, 0.0343, 0.5124], ["Al", 0.0323, 0.931, 0.7378], ["O", 0.4846, 0.6269, 0.5439], ["O", 0.8721, 0.2968, 0.8796], ["O", 0.1256, 0.122, 0.435], ["O", 0.7692, 0.9379, 0.9622], ["O", 0.1174, 0.6089, 0.5682], ["O", 0.1576, 0.9768, 0.7065], ["Ta", 0.8621, 0.6863, 0.6982], ["O", 0.2524, 0.7521, 0.4732], ["Ta", 0.9255, 0.6905, 0.8952], ["Ta", 0.3508, 0.5123, 0.6679], ["O", 0.2353, 0.0381, 0.787], ["O", 0.9755, 0.2956, 0.9529], ["O", 0.5167, 0.9972, 0.8237], ["O", 0.0725, 0.108, 0.625], ["O", 0.9362, 0.0653, 0.9213], ["O", 0.0012, 0.4049, 0.7354], ["O", 0.6502, 0.5624, 0.7592], ["O", 0.3078, 0.4672, 0.9576], ["O", 0.3842, 0.9801, 0.8838], ["O", 0.8472, 0.952, 0.6315], ["Ta", 0.197, 0.7333, 0.5984], ["O", 0.2761, 0.1666, 0.6703], ["O", 0.1942, 0.349, 0.8095], ["O", 0.5346, 0.5103, 0.9086], ["O", 0.9729, 0.775, 0.5138], ["O", 0.6019, 0.3106, 0.7156], ["O", 0.75, 0.7991, 0.5408], ["Ta", 0.2581, 0.6863, 0.8629], ["O", 0.8693, 0.2595, 0.7866], ["O", 0.9938, 0.0579, 0.7707], ["O", 0.262, 0.9858, 0.9564], ["O", 0.0718, 0.3543, 0.6441], ["O", 0.2376, 0.7654, 0.9124], ["O", 0.8729, 0.6455, 0.8308], ["Al", 0.6728, 0.9875, 0.8032], ["Ta", 0.353, 0.8742, 0.5007], ["Al", 0.5414, 0.9967, 0.8807], ["O", 0.2608, 0.1993, 0.5748], ["Ta", 0.5728, 0.141, 0.7175], ["Al", 0.6963, 0.915, 0.6497], ["O", 0.8915, 0.3948, 0.4303]]}, "definitions": "The barrier for holes is the channel's valence edge less the insulator's, and that for electrons is the insulator's conduction edge less the channel's. By our own rule, the glass's valence edge passes over one filled level for every 20 anions, which in oxides usually puts it 0.2 to 0.7 eV under the highest, and with nitrogen can put it further. Its conduction edge passes over up to as many empty levels that are spread over fewer than ten atoms.", "run_times": ["r²SCAN and HSE06 on the channel's crystal in our DFT code (8 atoms): 26 s on 16 vCPUs (Intel Xeon).", "melt, quench and vibrations of the glass with PET-MAD, 6 runs (105 atoms): 1,544 to 1,998 s each on 4 vCPUs (AMD EPYC, Intel Xeon).", "r²SCAN relaxation of the glass in our DFT code, 6 runs (105 atoms): 143 to 488 s each on 16 vCPUs (AMD EPYC).", "levels of the glass in our DFT code, once with HSE06 and twice with dielectric-dependent PBE0, 6 runs (105 atoms): 181 to 343 s each on 16 vCPUs (AMD EPYC).", "melt and quench of the insulator on the channel with PET-MAD, 10 runs (222 atoms): 1,376 to 5,538 s each on 16 vCPUs (AMD EPYC).", "r²SCAN relaxation of the stack in our DFT code, 10 runs (222 atoms): 93 to 482 s each on 16 vCPUs (AMD EPYC, Intel Xeon)."]}